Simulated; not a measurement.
{"formula": "Rh2CuZn3", "space_group": "Cmmm", "property": "electric field gradients and quadrupole couplings", "method": {"name": "r²SCAN", "program": "dft", "known_error": "In our tests on 74 crystals, 83 quadrupole couplings of various elements lay typically 10% from the measured ones, and within 25% four times in five, though small ones can be far off."}, "notes": ["The gradients are for atoms at rest. Vzz is the tensor's principal value of largest size. A coupling is the size of eQVzz/h, for the isotope's tabulated quadrupole moment Q (Stone, IAEA, INDC(NDS)-0833, 2021). A site's number counts its element's sites in the structure's order."], "caution": "Some of these results are doubtful; see the notes after them.", "structure": {"cell": {"a": 4.093, "b": 12.336, "c": 3.104}, "sites": [["Rh", "4i", 0, 0.3398, 0], ["Cu", "2a", 0, 0, 0], ["Zn", "2c", 0.5, 0, 0.5], ["Zn", "4j", 0, 0.169, 0.5]], "relaxed_in": "r²SCAN", "starting_structure": "a calculated one from the Alexandria database"}, "values": {"sites": {"Rh": {"Vzz_1e21_V_per_m2": 1.42, "asymmetry": 0.06}, "Cu": {"Vzz_1e21_V_per_m2": 4.47, "asymmetry": 0.16, "Vzz_axis": "along c", "isotope": "63Cu", "quadrupole_coupling_size_MHz": 23.8, "highest_NQR_line_MHz": 11.9}, "Zn1": {"Vzz_1e21_V_per_m2": 5.5, "asymmetry": 0.33, "isotope": "67Zn", "quadrupole_coupling_size_MHz": 16.2, "highest_NQR_line_MHz": 4.76}, "Zn2": {"Vzz_1e21_V_per_m2": 2.48, "asymmetry": 0.59, "isotope": "67Zn", "quadrupole_coupling_size_MHz": 7.32, "highest_NQR_line_MHz": 2.07}}}, "ground_state": {"method": "r²SCAN", "program": "dft", "energy_above_hull_meV_per_atom": 0, "magnetic_order": "none"}, "notes_on_the_results": {"notes": ["By Löwdin's projections, Cu's d orbitals hold 9.82 electrons, and dxy + dx²−y² − (dxz + dyz)/2 − dz² is −0.02, with z along the axis of Vzz. These counts move charge from anions to cations, so they compare only between sites with like neighbours, and to about 0.03 electron. A positive imbalance makes Vzz more positive, but uneven p orbitals, which aren't counted, often outweigh it.", "At Rh, Zn1 and Zn2, a coarser mesh of k-points may change the gradient by up to a quarter, or by 0.04 × 10²¹ V/m² where it is small."]}, "run_times": {"this_property": ["r²SCAN single point with electric field gradients (6 atoms, 5,100 k-points): 25 s on 16 vCPUs (AMD EPYC).", "r²SCAN single point with electric field gradients (6 atoms, 2,496 k-points): 34 s on 4 vCPUs (AMD EPYC).", "r²SCAN single point (6 atoms, 1,080 k-points): 24 s on 4 vCPUs (AMD EPYC).", "Together these used 11 vCPU-minutes."]}}